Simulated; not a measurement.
{"formula": "Y5Ir2Ag2", "space_group": "Cmce", "property": "optical response and colour of a metal", "method": {"name": "r²SCAN", "program": "dft", "known_error": "In our tests on 21 metals, its reflectance near 633 nm missed the measured one by 4 percentage points in the median, but by 19 to 28 in copper, TiN and AuAl₂, and in an earlier test by 38 in VN."}, "notes": ["The spectrum is that of independent particles, without local fields or spin–orbit coupling. The free electrons' damping isn't calculated, but taken as 0.1 eV. The transitions between bands are smeared by 0.1 eV, and their lifetimes, which would smooth peaks and dips, are left out.", "A reflectance is a flat surface's at normal incidence, and the colour is that of its mirror reflection in daylight. They and ε are means over polarisations. The film is free-standing and has that mean ε, and the sunlight is AM1.5G. The sphere is far smaller than the wavelength, and a value for a range is a mean over photon energy. The dip is the lowest clear local minimum from 390 to 750 nm, and its place is only rough.", "r²SCAN puts the filled d bands of Ag too high, so any transitions from them begin too low, in a true metal by some tenths of an eV.", "The lowest plasmon is taken as the first energy at which ε₁ rises through zero with an ε₂ under 2, or under 5 if that zero is sharp. The strongest peak of energy loss can lie far higher. Over 8 eV ε₁ often grazes zero, so the plasmon can be many eV wide, and another zero could have counted. Its energy hasn't been tested against measurement."], "values": {"unscreened_plasma_energy_of_free_electrons_eV": 2.44, "least_unscreened_plasma_energy_over_polarisations_eV": 2.13, "polarisation_of_plasmon_and_onset": "along c", "lowest_plasmon_eV": 11.72, "interband_onset_eV": null, "reflectance_percent": {"450 nm": 50, "550 nm": 52, "633 nm": 59, "650 nm": 59}, "permittivity_at_633_nm": {"ε1": -5.3, "ε2": 19}, "dip_in_reflectance": {"wavelength_nm": 400, "reflectance_percent": 41}, "interband_ε2": {"0.5 eV": 66, "0.75 eV": 45, "1 eV": 34, "1.25 eV": 26, "1.5 eV": 24, "2 eV": 17, "3 eV": 9.3, "5 eV": 4.8}, "plasmonic_quality_−ε1/ε2_at_633_nm": 0.28, "colour_CIELAB": {"L*": 78, "a*": 3, "b*": 4, "C*": 5}, "sunlight_absorbed_by_an_opaque_piece_percent": 43, "daylight_through_a_10_nm_film_percent": 28, "width_of_hyperbolic_range_eV": 0.0, "absorption_of_a_small_sphere_in_water_um2_per_um3": {"400 to 700 nm": 20, "700 to 1350 nm": 5.4}, "mean_interband_ε2_from_800_to_2500_nm": 36}, "structure": {"cell": {"a": 15.485, "b": 7.401, "c": 7.636}, "sites": [["Y", "4a", 0, 0, 0], ["Y", "16g", 0.1264, 0.1721, 0.3264], ["Ir", "8f", 0, 0.1287, 0.6318], ["Ag", "8d", 0.212, 0, 0]], "relaxed_in": "r²SCAN", "starting_structure": "a calculated one from the Alexandria database"}, "ground_state": {"method": "r²SCAN", "program": "dft", "energy_above_hull_meV_per_atom": 49, "magnetic_order": "none"}, "notes_on_the_results": {"notes": ["The free electrons' plasma energy is 2.44 eV (2.1 along a, 2.3 along b and 2.9 along c). The plasmon is given for light polarised along c, where the crystal conducts best. That polarisation's ε₁ first rises through zero at 1.38 eV, but with an ε₂ of 24 that is too damped to count as a plasmon. The lowest zero that is sharp, or has little loss, is the plasmon at 11.72 eV.", "For light polarised along c, the ε₂ of the transitions between bands is already over 1 at 0.3 eV, the lowest energy that is looked at, so no onset is given. A clear window, in which it stays under 1 just above the plasmon, is looked for only where the plasmon lies under 5 eV.", "At 633 nm, depending on the polarisation, it reflects 55% along a, 60% along b and 61% along c, a contrast of 6 points.", "The absorption of a small sphere of it in water has no strong, clear peak between 0.5 and 5 eV, but rises to 94 μm² per μm³ by 5 eV. The sphere's plasmon needs ε₁ near −3.5 and a small ε₂.", "From 2.40 eV to 3.12 eV, ε₁ is negative for one polarisation and positive for another, and that is the widest of several such stretches. But to count as hyperbolic it has to be larger in size than ε₂ in both, and no such range is 0.05 eV wide. Within that stretch it comes nearest at 3.00 eV, where ε is 2.2 + 10i along a, −1.4 + 9.0i along b and −1.9 + 8.8i along c."]}, "run_times": {"this_property": ["r²SCAN single point with independent-particle optics (18 atoms, 144 k-points, 36-point k-mesh for the optics, 322 bands, k·p interpolation between the k-points): 63 s on 16 vCPUs (Intel Xeon)."]}}